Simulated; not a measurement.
{"step": "CF2* → CF* + F*", "face": "Rh(111)", "about": "Part of a network of reactions for the thermal atomic layer deposition of Rh on itself. The slab was cut from the crystal at rev-vdW-DF2's lattice (a = 3.811 Å), and is 6.6 Å thick, with its lowest 50% of atoms held. In rev-vdW-DF2's tests of this slab with Cl, CO and an adatom, a finer k-mesh than the energies' moved an energy of adsorption by up to 0.01 eV (0.6%), a wider cell (where the site was the same) by 0.04 eV (2.1%), and more held layers by 0.06 eV (3.0%), where the percentages are of those energies' mean size. The clean slab has no moment in rev-vdW-DF2, but r²SCAN+rVV10 has a magnetic state that is 3 meV an atom lower, which isn't used.", "method": "Plane-wave PAW DFT in our DFT code. rev-vdW-DF2 made the structures and vibrations, from starts that learned potentials proposed, and r²SCAN+rVV10, optB88-vdW and RPBE are single points on those structures. optB88-vdW is close kin to rev-vdW-DF2, so their agreement shows little, and RPBE has no dispersion, so it binds large fragments too weakly. A star marks what is adsorbed. Each fragment is alone in its cell on a clean face, where a film that grows is crowded and rough. Energies are electronic, with no zero-point energy unless they say so. The slab is Rh64, with its lowest 32 atoms held, in a cell of 1.01 nm² by 22.5 Å, with a dipole correction. Its k-mesh is 2×2 shifted for structures and 3×3 shifted for energies, which are extrapolated from a Gaussian smearing of 0.2 eV. Each energy had a search for lower electronic states. rev-vdW-DF2's also tested for a magnet, and the other methods have spin only where it found one. Wavenumbers are with the slab held still, so by the reduced mass the stretch of a bond to one of its atoms is too low, by up to about half where that atom is much the lighter. Reactants and products are each at their lowest found, and apart, from runs that aren't among those timed here. Atoms count as bonded within 1.22 times the sum of their covalent radii plus 0.1 Å, and hollows of different stacking aren't told apart.", "search": "The learned potential PET-MAD began 18 scans and 40 guesses with the bonds half made, and refined the lowest, which it also tried at 24 other places. Another learned potential climbed from 32 copies of the lowest tops. DFT tried 1 of the lowest paths, and a lower one may exist. Moves between sites and conformers are taken to be faster than the step. One calculator jumped between all these structures, which is the likely cause of any warning on its trajectory's energy.", "known_errors": ["Against 15 barriers of small molecules on Ru, Rh, Ir and NiAl, derived from measurements (three are those of functionals that match molecular beams, one of them RPBE), the mean absolute error was 0.41 eV (46% of the mean size) in rev-vdW-DF2, 0.50 (55%) in r²SCAN+rVV10, 0.35 (39%) in optB88-vdW and 0.16 (18%) in RPBE. On average rev-vdW-DF2 put the 7 from the gas 0.56 eV (77%) too low, the 5 splittings on the surface 0.29 eV (31%) too low and the 3 recombinations 0.28 eV (22%) too high. In rev-vdW-DF2, 29 differences between them of over 0.2 eV (0.87 on average) were 58% off, and 86% had the right sign. So rev-vdW-DF2 missed our pass mark (0.2 eV and 25%, with differences under 50% off and 85% right in sign). RPBE met it. Trends between faces are barely tested. No measured case had a halogen, a precursor or a large ligand, or was on Mo or a silicide.", "A random 162 steps were searched again on PET-MAD alone, about three times as hard and from another seed. In rev-vdW-DF2 its top was over 0.1 eV lower (about 14% of a typical barrier) in 24, and that much higher in 11. Only 10 of the lower ones were converged saddles that lead to the products, and those were at most 0.5 eV lower.", "As a test of the program alone, VASP made r²SCAN+rVV10 single points on the same structures for 1099 steps of smaller fragments without spin. Its barriers differed from our DFT code's by a mean 0.004 eV (0.6% of their mean size), and by at most 0.03."], "outcome": "The top is a saddle that was converged on DFT's forces, with a negative curvature along its mode. DFT relaxations from its two sides gave the structures before and after it. Those could stop at 0.05 eV/Å, so either may be a shelf and no true minimum.", "top_above_the_reactants_eV": {"rev-vdW-DF2": 0.38, "r²SCAN+rVV10": 0.38, "optB88-vdW": 0.36, "RPBE": 0.43, "range": "0.07 eV, 18% of their mean size (0.02 eV without RPBE)"}, "reaction_energy_eV": {"rev-vdW-DF2": -0.68, "r²SCAN+rVV10": -0.83, "optB88-vdW": -0.67, "RPBE": -0.57, "range": "0.26 eV, 38% of their mean size (0.16 eV without RPBE)", "signs": "agree"}, "rates": {"about": "By transition-state theory, at kT/h over the highest in free energy of the top and the two sides, with no tunnelling, diffusion or count of equivalent paths. Where two fragments meet, a constant is per site, and is to be multiplied by both coverages. The adsorbate's atoms vibrate harmonically on a rigid slab, with imaginary modes and those under 50 cm⁻¹ raised to that, which understates the entropy of what is loosely bound.", "°C": [200, 300, 400], "forward": {"rev-vdW-DF2_zero_point_change_to_the_top_eV": -0.04, "rev-vdW-DF2_prefactor_over_the_top_at_300_°C_per_s": "4.8e+12", "log10_rate_constant_per_s": {"rev-vdW-DF2": [9.0, 9.7, 10.2], "r²SCAN+rVV10": [9.0, 9.7, 10.1], "optB88-vdW": [9.2, 9.8, 10.3], "RPBE": [8.5, 9.2, 9.8], "range": [0.7, 0.6, 0.5], "range_without_RPBE": [0.2, 0.1, 0.2]}}, "backward": {"rev-vdW-DF2_zero_point_change_to_the_top_eV": -0.01, "rev-vdW-DF2_prefactor_over_the_top_at_300_°C_per_s": "3.9e+12", "log10_rate_constant_per_s": {"rev-vdW-DF2": [1.3, 3.3, 4.7], "r²SCAN+rVV10": [-0.3, 2.0, 3.5], "optB88-vdW": [1.6, 3.6, 4.9], "RPBE": [2.0, 3.9, 5.2], "range": [2.3, 1.9, 1.7], "range_without_RPBE": [1.9, 1.6, 1.4]}}}, "in_rev-vdW-DF2": {"apart": {"CF2*": "C to 2 Rh", "CF*": "C to 3 Rh", "F*": "F to 3 Rh"}, "along_the_path": {"before": {"eV_against_the_top_on_the_structures_mesh": -0.37, "parting_F1–C2_Å": 1.37, "bonded": "C to 2 Rh"}, "top": {"eV_against_the_top_on_the_structures_mesh": 0.0, "parting_F1–C2_Å": 1.85, "bonded": "F to 1 Rh; C to 2 Rh"}, "after": {"eV_against_the_top_on_the_structures_mesh": -0.85, "parting_F1–C2_Å": 3.38, "bonded": "F to 1 Rh; C to 3 Rh"}}, "at_the_top": {"bonds_to_the_slab_Å": {"F1–Rh(s)": [2.1], "C2–Rh(s)": [1.95, 1.95]}, "own_bonds_Å": {"C2–F3": 1.31}, "bader_charge_e": -0.56, "bader_charges_e": {"F1": -0.55, "C2": 0.62, "F3": -0.62}, "work_function_eV": {"clean": 5.43, "with_it": 5.71}, "d_band_centre_of_the_bonded_atoms_when_clean_eV": -1.77, "largest_move_of_a_slab_atom_Å": 0.13, "wavenumbers_cm-1": "323i 119 126 158 279 355 471 509 1184", "structure_Å": "F1 0.00 0.00 2.06; C2 0.01 -1.77 1.52; F3 0.01 -2.26 2.73; Rh(s) 0.01 0.56 0.03; Rh(s) -1.35 -1.83 0.13; Rh(s) 1.37 -1.83 0.12"}}, "run_times": ["a search for a fragment's poses with the learned potential PET-MAD (67 atoms): 200 s on 16 vCPUs (AMD EPYC).", "a search for a step's saddles with the learned potential PET-MAD (67 atoms): 642 s on 16 vCPUs (AMD EPYC).", "rev-vdW-DF2 search for a saddle and its ends in our DFT code, with the learned potential PET-MAD choosing the steps (67 atoms): 281 s on 16 vCPUs (AMD EPYC).", "rev-vdW-DF2 relaxation of a slab in our DFT code (64 atoms): 27 s on 16 vCPUs (AMD EPYC).", "rev-vdW-DF2 single point on a slab in our DFT code, with a search for lower electronic states, 3 runs (64 to 67 atoms): 21 to 316 s each on 16 vCPUs (AMD EPYC).", "r²SCAN+rVV10 single point on a slab in our DFT code, with a search for lower electronic states, 2 runs (64 to 67 atoms): 103 to 243 s each on 16 vCPUs (AMD EPYC, Intel Xeon).", "optB88-vdW single point on a slab in our DFT code, with a search for lower electronic states, 2 runs (64 to 67 atoms): 43 to 50 s each on 16 vCPUs (AMD EPYC).", "RPBE single point on a slab in our DFT code, with a search for lower electronic states, 2 runs (64 to 67 atoms): 26 to 30 s each on 16 vCPUs (AMD EPYC).", "searches for saddles and their ends with a learned potential, and not DFT (67 atoms): 5 s on one shared H100.", "rev-vdW-DF2 force constants of an adsorbate by finite differences in our DFT code (67 atoms): 245 s on 16 vCPUs (AMD EPYC)."]}